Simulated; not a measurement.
{"formula": "BaAl2", "space_group": "P6/mmm", "property": "orbital make-up of the electronic states", "method": {"name": "r²SCAN, with Löwdin's projections of the states", "program": "our DFT code", "known_error": "In our tests on 61 crystals, our DFT code and VASP agreed within 0.05 eV on a centre and 1 point on a share nine times in ten, but another choice of orbitals often changes a share by 10 to 60% of itself, and typically moves a centre by 0.1 eV, or by 0.3 for an early metal's d and 0.7 for a metal's p."}, "notes": ["Our DFT code projects the states on free atoms' orbitals, made orthogonal by Löwdin's method, and our own script averages over energy, so counts and shares are approximate.", "A shell's centre is the mean energy of the middle 80% of its filled states, over all its element's atoms, and its marks are the means around their 10% and 90% points. Its count includes its share of the bonds, so a formally empty shell has one too.", "Energies are from the Fermi level, and states are counted down to −17 eV. A shell may have gaps between its marks, so its centre is a mean and needn't be a level. Weight in a distant band can pull a mark far out, and the centre too.", "Densities of states are of both spins, and are converged to about 5%, except beside narrow peaks and in dips. Those at the Fermi level are averaged over about 0.1 eV, so beside a steep edge they take in its tail.", "The rest of the states lies in shells that aren't named, such as most elements' outer s, or in no orbital, as between the atoms. Most metals' empty p shells aren't projected on, so their neighbours' counts and shares take in part of that weight.", "The empty d shell of Ba is projected on for the shares, and not for the counts.", "The d shell of Ba is wide enough to take in part of the neighbours' states, so its weight at the Fermi level can be too high.", "These states are calculated without spin–orbit coupling, which would split Ba 5p."], "caution": "The crystal's structure or ground state is in some doubt; see the notes after the results.", "values": {"filled_shells": {"Ba 5p": {"electrons_per_atom": 6.0, "centre_eV": -13.66, "lower_mark_eV": -13.8, "upper_mark_eV": -13.5}, "Al 3p": {"electrons_per_atom": 2.6, "centre_eV": -1.66, "lower_mark_eV": -5.4, "upper_mark_eV": -0.3}}, "states_at_the_fermi_level_per_eV_per_atom": 0.6, "mean_states_per_eV_per_atom_in_ranges_from_the_fermi_level": {"−1.5 to 0 eV": 0.79, "−0.3 to 0 eV": 0.58, "0 to 0.3 eV": 0.54, "0 to 1.5 eV": 0.42}, "shares_at_the_fermi_level_percent": {"Al 3p": 66, "Ba 5d": 30, "the rest": 4}, "states_at_the_fermi_level_per_eV_per_atom_of_its_element": {"Ba 5d": 0.54, "Al 3p": 0.6}}, "structure": {"cell": {"a": 4.576, "c": 5.242}, "sites": [["Ba", "1a", 0, 0, 0], ["Al", "2d", "1/3", "2/3", 0.5]], "relaxed_in": "r²SCAN", "starting_structure": "a calculated one from the Alexandria database"}, "ground_state": {"method": "r²SCAN", "program": "our DFT code", "energy_above_hull_meV_per_atom": 33, "magnetic_order": "none"}, "notes_on_the_results": {"notes": ["Within 1.5 eV of the Fermi level the density of states, per eV and atom and averaged over about 0.1 eV, is highest (1.46) at −0.55 eV. It stays above half of that from −0.83 to −0.33 eV. Within 1.5 eV of the Fermi level it is lowest (0.18) at +1.45 eV.", "The remaining notes are on the crystal's structure and ground state.", "Another structure of this formula, one built by analogy with a form of SrAl₂, in space group P4/nmm, lies 27 meV per atom below the crystal."]}, "run_times": {"this_property": ["Our DFT code, r²SCAN single point with density of states, 2 runs (3 atoms, 567 k-points, 3,757-point k-mesh for the density of states): 17 s each on 4 vCPUs (Intel Xeon).", "Of these, the runs added for the analysis of the shells (methods run: r²SCAN) used 68 vCPU-seconds.", "Of these, the runs added for the analysis of the Fermi level (methods run: r²SCAN) used 68 vCPU-seconds.", "A calculation may also rest on runs that weren't added for it."]}}